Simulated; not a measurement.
{"formula": "Mn2Pd8Sb", "space_group": "C2/m", "property": "altermagnetism and spin splitting", "method": {"name": "r²SCAN", "program": "dft", "known_error": "Its classing of a given order agreed with a second analysis for all 137 antiferromagnets in our tests, so it is as sure as the calculated order and structure."}, "notes": ["In the calculated order, spins are opposed in all of the Mn–Mn pairs at 2.94 Å and in none at 4.05 Å. The real crystal's pattern can be another.", "The values leave out spin–orbit coupling.", "The remaining notes are on the crystal's structure and ground state.", "r²SCAN can give a metal moments that are too large, or that the real one lacks, and can choose the wrong order."], "structure": {"cell": {"a": 14.094, "b": 4.054, "c": 6.113, "beta": 104.36}, "sites": [["Mn", "4i", 0.2774, 0, 0.3528], ["Pd", "4i", 0.096, 0, 0.4598], ["Pd", "4i", 0.1793, 0, 0.9172], ["Pd", "4i", 0.3504, 0, 0.7948], ["Pd", "4i", 0.4571, 0, 0.2667], ["Sb", "2a", 0, 0, 0]], "relaxed_in": "r²SCAN", "starting_structure": "a calculated one from the Alexandria database"}, "values": {"is_altermagnet": false, "largest_spin_moment_within_a_sphere_μB": 4.14}, "ground_state": {"method": "r²SCAN", "program": "dft", "energy_above_hull_meV_per_atom": 18, "magnetic_order": "antiferromagnetic"}, "notes_on_the_results": {"notes": ["It isn't an altermagnet, since a translation takes one spin's atoms to the other's, which makes the two spins' bands the same at every k-point. None of the orders that were searched is one."]}}